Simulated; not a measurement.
{"material": "amorphous Si₅₄Na₃₀B₁₆ oxide", "nominal_atomic_percent": {"B": 6.48, "Na": 12.15, "O": 59.51, "Si": 21.86}, "how_its_cells_were_made": "The learned potential PET-MAD-S 1.6 cooled 6 melts of about 100 atoms (starting temperature 3800 to 4400 K) at 110 to 120 K/ps, with its pressure corrected to DFT's, to 45% of their starting temperature, and then to 300 K in a few ps. VASP, in r²SCAN+rVV10 without spin, then relaxed each glass's atoms and volume at 0 K. Springs kept the hot anions from pairing. So fast a quench leaves more disorder than a real glass has, and the composition may really crystallise or unmix.", "cell": "Number 5 of 6. One cell's values scatter about the glass's.", "atoms_in_the_cell": {"B": 6, "Na": 12, "O": 59, "Si": 22}, "structure": {"method": "A learned potential's quench, last relaxed in r²SCAN+rVV10 by our DFT code.", "cubic_cell_side_angstrom": 11.077, "positions_angstrom": {"B": [[4.84, 3.16, 10.73], [7.54, 6.97, 4.54], [3.07, 1.96, 7.75], [9.52, 3.0, 7.52], [2.65, 6.05, 2.96], [1.05, 2.37, 3.25]], "Na": [[0.23, 5.06, 1.74], [0.54, 0.91, 8.4], [0.25, 9.16, 7.26], [4.07, 6.27, 0.51], [8.6, 10.36, 9.33], [7.34, 8.45, 7.2], [9.9, 5.49, 8.29], [0.81, 4.63, 5.75], [5.65, 0.48, 6.79], [1.23, 0.7, 5.32], [9.59, 3.1, 4.49], [9.35, 7.04, 0.62]], "O": [[9.67, 2.3, 0.2], [4.65, 6.88, 6.26], [6.89, 6.85, 3.35], [3.57, 0.27, 1.0], [3.49, 5.04, 7.76], [2.58, 0.93, 7.13], [1.76, 8.77, 3.2], [11.02, 9.95, 9.37], [7.08, 6.3, 5.65], [0.86, 8.85, 0.63], [10.03, 9.44, 3.27], [2.35, 2.65, 8.77], [9.89, 5.01, 10.72], [5.19, 3.85, 9.6], [5.57, 4.38, 2.27], [7.8, 10.58, 6.98], [7.42, 8.4, 9.58], [6.09, 0.31, 4.4], [10.15, 3.15, 8.8], [9.95, 0.59, 2.28], [8.19, 8.63, 1.86], [3.42, 8.7, 1.14], [5.09, 9.24, 5.29], [0.78, 2.82, 4.45], [0.29, 2.7, 2.12], [7.73, 10.89, 2.56], [0.06, 7.99, 5.08], [3.77, 10.71, 3.53], [0.9, 5.72, 7.68], [4.37, 2.51, 7.49], [8.6, 7.79, 4.78], [6.22, 7.39, 0.81], [5.93, 4.68, 7.23], [2.0, 6.61, 1.75], [4.09, 6.57, 3.04], [9.69, 3.92, 6.59], [10.2, 6.73, 2.86], [3.24, 9.8, 9.9], [8.5, 1.13, 4.89], [4.84, 7.65, 9.77], [7.11, 2.32, 2.92], [0.82, 3.27, 10.74], [3.52, 3.08, 0.02], [4.25, 9.09, 7.62], [8.78, 1.84, 7.42], [10.45, 0.04, 6.45], [5.73, 9.14, 2.79], [4.53, 2.02, 2.68], [1.92, 6.33, 4.19], [5.01, 4.71, 4.79], [2.0, 1.36, 3.0], [2.54, 8.46, 5.71], [2.51, 7.45, 8.71], [2.94, 4.6, 2.89], [5.56, 9.79, 11.05], [2.38, 5.15, 9.97], [9.6, 9.97, 0.48], [0.59, 0.49, 0.33], [5.83, 2.62, 0.44]], "Si": [[2.26, 3.52, 10.13], [3.97, 9.96, 0.28], [0.04, 10.08, 10.94], [4.71, 4.01, 8.05], [2.24, 5.84, 8.47], [3.42, 0.86, 2.51], [9.13, 10.14, 2.09], [7.45, 0.89, 3.69], [6.77, 8.04, 2.22], [9.97, 7.93, 3.86], [5.2, 10.11, 3.93], [3.67, 8.5, 9.02], [6.17, 8.33, 10.52], [1.57, 7.86, 4.53], [5.81, 2.79, 2.07], [4.48, 5.01, 3.29], [10.68, 1.5, 1.21], [5.63, 5.63, 5.95], [4.08, 8.37, 6.18], [1.94, 8.25, 1.67], [10.29, 3.52, 10.37], [8.93, 0.5, 6.44]]}}, "density": {"method": "The volume that VASP's r²SCAN+rVV10 gave after the learned potential's quench.", "known_error": "It was 4% from the measured density (root mean square) in 45 oxide glasses and dense films.", "g_per_cm3": 2.32}, "thermal_conductivity": {"method": "Calculated by the harmonic theory of Allen and Feldman, in r²SCAN+rVV10 without spin, by our plane-wave PAW DFT code. That relaxed the cell's atoms again at its volume, to 0.003 eV/Å, and found its force constants by perturbation theory, at 500 eV and Γ. They were interpolated to 4×4×4 wavevectors, with the long-ranged forces of the Born charges. A mode's diffusivity sums its couplings to the others by the heat flux, and we gave that sum's delta function a Gaussian's standard deviation of 1.4 meV, which is four spacings of the lower half of the modes. The modes have Bose–Einstein statistics, and the structure is frozen at every temperature. Anharmonicity, the long free paths of sound waves, any electrons' heat and a film's interfaces are left out.", "known_error": "It usually reads low, and it failed its check on films. For about 55 bulk oxide glasses at room temperature, it gave a median 0.8 of the measured value, and 0.65 to 1.1 for eight in ten. About a quarter of those were measured as diffusivities, which we multiplied by our own heat capacities. For 19 oxide and nitride films the median was 0.8 too, but that range was 0.5 to 1.6, and it predicted the changes between one laboratory's films no better than assuming none. In–Zn and In–Ga–Zn oxides read 0.45 to 0.75, and no oxide of Hf or Zr could be checked. Other temperatures are nearly unchecked, and the cold values can be much lower still, as Si₃N₄'s was at 100 K.", "at_300_k_w_per_m_k": 0.675, "along_x_y_and_z_at_300_k_w_per_m_k": [0.633, 0.619, 0.773], "by_temperature_w_per_m_k": {"100 K": 0.366, "150 K": 0.488, "200 K": 0.571, "250 K": 0.63, "300 K": 0.675, "400 K": 0.738, "500 K": 0.777, "600 K": 0.804}}, "dielectric_response": {"method": "Perturbation theory in r²SCAN+rVV10 by our DFT code, on a shifted 2×2×2 mesh, with the ions' part from the harmonic modes at Γ. One soft mode can dominate that part in a cell.", "known_error": "These weren't themselves checked against measurements. In 356 oxide cells both constants were a median 2% above those of a method in VASP, whose static constant erred by about 25% against measured oxides. That one was 1.6 to 1.8 times too high for five of nine films with much La or Zr, and only 0.4 to 0.6 of the four highest measured constants, those of Nb₂O₅, SrTa₂O₆, LaLuO₃ and a bismuth borate.", "electronic_dielectric_constant": 2.22, "static_dielectric_constant": 5.44, "mean_born_charges_e": {"B": 2.05, "Na": 1.08, "O": -1.57, "Si": 3.07}}, "run_times": ["r²SCAN+rVV10 relaxation, perturbation theory with a field and Allen–Feldman sums in our DFT code (99 atoms): 361 s on 16 vCPUs (AMD EPYC)."]}